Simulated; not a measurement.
{"property": "binding of a point defect to a dislocation", "host": "GaN", "host_structure": "wurtzite", "dislocation": "threading mixed (a+c) dislocation", "burgers_vector": "1/3⟨11-23⟩, 6.08 Å long", "line": "[0001]", "glide_plane": "{1-100}", "form": "a bonding from a further search, split or spread over 8 Å", "defect": "N vacancy", "series": ["Substitutes for N, and its vacancy, at the threading mixed (a+c) dislocation in GaN, by defect", "N vacancy at the dislocations of GaN, by dislocation"], "definition": "The defect's energy in the perfect crystal less that at its best place found at the core, each over the same cell without it, so that a positive value means attraction. The defect is defined by the atoms added and removed, and may take any shape. The main value has the Fermi level at the middle of each method's own gap, and on each side the charge that HSE06 makes stable there, among those found. The cores' own bands keep their filling.", "cell": "A periodic cell of 672 atoms, 10.4 Å long along the line, has two straight dislocations of opposite sign. Each lies 17 Å from the nearest other, and the cell was strained to cancel its mean stress, except along the line. One dislocation takes the defect.", "method": "Plane-wave PAW DFT in our DFT code, at 0 K, with no vibrations or spin–orbit coupling. Every run has a cutoff of 330 eV (the middle of its fade, and below the program's default for many elements) and Gaussian smearing of 0.01 eV. r²SCAN relaxed the structures, at its own lattice. The values in HSE06 and a dielectric-dependent r²SCAN hybrid (18.4% exact exchange, which is 1/ε∞ in r²SCAN) are single points on those. Each supercell's energy follows our DFT code's search for lower electronic states, magnetic ones included. The reference is a perfect supercell of 672 atoms with the same length along the line. Forces are under 0.02 eV/Å, at the k-point (¼, ¼, ¼). Charged cells have Kumagai and Oba's correction, with r²SCAN's static permittivity (a mean of 9.9), and the two cells are aligned by the potential at the atoms farthest from the cores. A charge counts only where our own test finds its carriers bound to the defect, and not spread through the cell or along a core. A carrier that only a hybrid's own relaxation would trap is missed.", "search": "At the core the learned potential PET-MAD made 64 relaxations, from unlike sites and from random leaps. At each charge of the main search another learned potential relaxed 44 starts. In 160 more in all, a neighbour had filled the vacancy. DFT relaxed 31 structures: the lowest of those and some sites picked for their strain or bonding, and at other charges its own lowest and some with a bond opened. The perfect crystal was searched likewise, with 4 in DFT.", "known_errors": "This kind of calculation missed its small check against measurements. In Si, r²SCAN binds neutral O 44% and neutral B 90% more strongly than measured, and neutral Au 53% more weakly, though measurements average over sites. A weaker check of sites, mostly against images of nitride alloys, passed with 9 of 10: in eight cases in GaN, AlN and diamond (four from one experiment) r²SCAN puts the solute on the observed side of the core, as its size alone would, and in GaN it picks the dislocation that gathers more Al, but not the one that gathers more Mg. Binding energies in other hosts, and the charge levels, are unchecked. In 15 repeats, a cell with 1.8 times the atoms changed r²SCAN's binding by 0.025 eV (3%) on average, and by up to 0.08 eV (20%) for a charged dopant in GaAs. In 5, a longer line changed it by 0.016 eV (1%) on average. In 29 random cases, two searches from different seeds, one twice as wide and neither with exchanges of atoms, gave main values within 0.05 eV in 25. For a vacancy and an interstitial in SiC they differed by 0.6 and 0.7 eV (19 and 66%). In 6 cases the energy at some charge differed by over 0.1 eV, so the other charges and the levels are less sure. On 67 bindings in 14 semiconductors, r²SCAN in VASP differed by 0.024 eV (2%) on average, and at most by 0.18 eV (43%), for Cu in InP. That leaves out five in which VASP ended in another spin state, and those in which it gave no value. In 58 tests of r²SCAN, PBEsol and RPBE on small cells, these settings gave forces within 0.5% of those at 600 eV with the default cores.", "charge": {"at_the_core": 1, "in_the_perfect_crystal": 1}, "binding_energy_eV": {"r²SCAN": 2.8, "HSE06": 2.78, "dielectric-dependent r²SCAN hybrid": 2.89}, "by_charge": {"+3": {"r²SCAN at the core": "3 Ga + 3 N at 2.25–2.68 Å from the defect's middle, 0.0 μB", "r²SCAN in the perfect crystal": "4 Ga at 2.37–2.39 Å from the defect's middle, 0.0 μB, and metastable, as freeing carriers to a band gains 0.22 eV"}, "+2": {"r²SCAN at the core": "2 Ga at 1.78–1.90 Å from the defect's middle, 1.0 μB", "r²SCAN in the perfect crystal": "4 Ga at 2.14–2.18 Å from the defect's middle, 1.0 μB, and metastable, as freeing carriers to a band gains 0.13 eV"}, "+1": {"binding_eV": {"r²SCAN": 2.8, "HSE06": 2.78}}, "0": {"r²SCAN at the core": "3 Ga at 1.65–2.05 Å from the defect's middle, 1.0 μB", "r²SCAN in the perfect crystal": "4 Ga at 1.86–1.91 Å from the defect's middle, 1.0 μB, and metastable, as freeing carriers to a band gains 0.07 eV"}, "−1": {"r²SCAN at the core": "2 Ga at 1.49–1.87 Å from the defect's middle, 0.0 μB", "r²SCAN in the perfect crystal": "not calculated"}, "−2": {"r²SCAN at the core": "3 Ga at 1.28–2.15 Å from the defect's middle, 1.0 μB, but not stable while the clean core is neutral, so the core itself may hold these carriers", "r²SCAN in the perfect crystal": "not calculated"}, "−3": {"r²SCAN at the core": "3 Ga at 1.17–2.12 Å from the defect's middle, 0.0 μB, but not stable while the clean core is neutral, so the core itself may hold these carriers", "r²SCAN in the perfect crystal": "not calculated"}}, "charge_levels": {"about": "Transitions between the charges that count, in eV above the perfect crystal's valence edge, so with no shallow, hydrogen-like ones. HSE06 has only the charges that r²SCAN makes stable in or near its gap, at the core or in the crystal. The core's are given only within the window in which the clean core stays neutral, as judged by the clean array's bands and by opening or forming a bond to trap two carriers, with like trials of one.", "r²SCAN": {"crystal's_gap": 2.37, "in_the_perfect_crystal": "none found", "at_the_core": {"+1/−1": 1.9}}, "HSE06": {"crystal's_gap": 3.21, "in_the_perfect_crystal": {"+3/+1": 0.42, "+1/0": 3.1}, "at_the_core": {"+3/+1": 1.06, "+1/−1": 2.46}}}, "by_place": {"about": "r²SCAN's binding at each unlike place that it relaxed, with the charge +1 there and in the perfect crystal.", "columns": ["x from the core's middle (Å)", "y", "the clean site's volume (% over the crystal's)", "nearest atoms", "binding (eV)"], "rows": [[-1.8, -1.1, 2.7], [0.2, 4.3, 3.2, "3 Ga at 1.66–2.10 Å from the defect's middle", 2.72], [0.2, 4.3, 3.2, "2 Ga at 1.63–1.80 Å from the defect's middle", 2.54], [-1.4, -3.0, 12.2, "3 Ga at 1.91–1.99 Å from the defect's middle", 2.22], [0.4, -3.9, 15.9, "3 Ga at 1.90–2.36 Å from the defect's middle", 2.01], [2.2, -3.0, 6.4, "3 Ga at 1.86–2.25 Å from the defect's middle", 1.58], [-9.2, 9.7, 0.0, "4 Ga at 1.92–2.01 Å from the defect's middle", 0.03, "between the dislocations"]]}, "structures_in_r²SCAN": {"about": "Of the main states. Atoms are given in Å from the middle of the defect, with z along the line, and at the core y normal to {1-100}. The crystal's nearest neighbours are 1.95 Å apart.", "clean_core": {"period_ang": 5.18, "in_5.18_ang_of_line": {"rings_of_3_4_5_or_7_atoms": {"4": 2}, "atoms_without_their_four_usual_neighbours": {"Ga bonded to 3 N": 2, "N bonded to 3 Ga": 2}}, "shortest_and_longest_bonds_ang": {"Ga–N": [1.84, 2.31]}, "least_and_greatest_bond_angle_deg": [81, 143]}, "at_the_core": {"side": "away from the extra half-plane (stretched)", "clean_site's_Voronoi_volume_percent_over_the_crystal's": 2.7, "clean_site's_neighbours": {"Ga": 4}, "electron's_potential_energy_at_the_clean_site_over_the_far_atoms'_eV": 0.24, "ang_off_its_site": 0.34, "moment_added_to_the_cell_muB": 0.0, "charge_correction_eV": 0.05, "atoms": ["Ga 0.98 0.96 -0.19", "N 1.19 0.08 1.53", "Ga -1.72 0.93 0.15", "Ga -0.17 0.16 -2.29", "Ga 0.73 -2.01 1.20", "N -1.68 0.76 2.13", "N 0.27 -1.70 -2.35", "Ga -0.12 -0.19 2.95", "N -0.99 -2.78 0.30", "N 2.87 0.98 -0.86", "N -3.21 -0.19 -0.26", "N 1.13 2.95 -0.68", "Ga -1.15 -2.79 -1.70", "N -2.06 2.70 -0.67", "Ga -2.81 -1.97 0.67"]}, "in_the_perfect_crystal": {"ang_off_its_site": 0.0, "host_atoms_that_moved_over_0.3_bonds": 0, "moment_added_to_the_cell_muB": 0.0, "charge_correction_eV": 0.06, "atoms": ["Ga -1.60 0.92 0.65", "Ga 0.00 -1.85 0.65", "Ga 1.60 0.93 0.65", "Ga 0.00 0.00 -1.98", "N 1.59 0.92 -2.57", "N 0.00 -1.83 -2.57", "N -1.59 0.92 -2.57", "N -1.58 2.74 0.00", "N 1.58 -2.74 0.00", "N -3.16 0.00 0.00", "N 3.16 0.00 0.00", "N 1.58 2.74 0.00", "N -1.58 -2.74 0.00", "N -1.58 0.91 2.59", "N 0.00 -1.82 2.59", "N 1.58 0.91 2.59", "Ga 0.00 0.00 3.25"]}}, "run_times": ["r²SCAN relaxation of the host alone in the dipole's cell, with a search for lower electronic states, in our DFT code (672 atoms): 1,044 s on 32 vCPUs (AMD EPYC).", "a search of a defect's sites and shapes, with the learned potential PET-MAD, 2 runs (672 atoms): 252 to 331 s each on 16 vCPUs (AMD EPYC).", "r²SCAN relaxation of the defect in the dipole's cell, with a search for lower electronic states, in our DFT code, 31 runs (671 atoms): 989 to 5,095 s each on 32 vCPUs (AMD EPYC, Intel Xeon).", "relaxations with a learned potential, and not DFT, 20 runs (671 atoms): 5 to 26 s each on one shared H100.", "HSE06 single point of the defect in the dipole's cell, with a search for lower electronic states, in our DFT code, which lacked memory, which ended unfinished, 4 runs: 1,069 to 3,445 s each on 60 vCPUs (AMD EPYC, Intel Xeon).", "HSE06 single point of the defect in the dipole's cell, with a search for lower electronic states, in our DFT code, 4 runs (671 atoms): 84 to 88 s each on one H100.", "HSE06 single point of the host alone in the dipole's cell, with a search for lower electronic states, in our DFT code (672 atoms): 86 s on one H100.", "r²SCAN relaxation of carriers that the clean core traps, in the dipole's cell, with a search for lower electronic states, in our DFT code, 10 runs (672 atoms): 954 to 6,471 s each on 32 vCPUs (AMD EPYC, Intel Xeon).", "r²SCAN relaxation of the host after the guest has left, in the dipole's cell, with a search for lower electronic states, in our DFT code (672 atoms): 1,127 s on 32 vCPUs (AMD EPYC).", "HSE06 single point of carriers that the clean core traps, in the dipole's cell, with a search for lower electronic states, in our DFT code, which lacked memory, which ended unfinished: 1,293 s on 60 vCPUs (Intel Xeon).", "HSE06 single point of carriers that the clean core traps, in the dipole's cell, with a search for lower electronic states, in our DFT code (672 atoms): 4,823 s on 32 vCPUs (Intel Xeon).", "dielectric-dependent r²SCAN hybrid single point of the defect in the dipole's cell, with a search for lower electronic states, in our DFT code (671 atoms): 106 s on one H100.", "dielectric-dependent r²SCAN hybrid single point of the host alone in the dipole's cell, with a search for lower electronic states, in our DFT code (672 atoms): 103 s on one H200.", "r²SCAN relaxation of the host alone in the perfect supercell, with a search for lower electronic states, in our DFT code (672 atoms): 531 s on 32 vCPUs (AMD EPYC).", "r²SCAN relaxation of the defect in the perfect supercell, with a search for lower electronic states, in our DFT code, 4 runs (671 atoms): 1,043 to 4,615 s each on 32 vCPUs (AMD EPYC, Intel Xeon).", "HSE06 single point of the defect in the perfect supercell, with a search for lower electronic states, in our DFT code, 3 runs (671 atoms): 79 to 83 s each on one H200.", "HSE06 single point of the host alone in the perfect supercell, with a search for lower electronic states, in our DFT code (672 atoms): 81 s on one H100.", "dielectric-dependent r²SCAN hybrid single point of the defect in the perfect supercell, with a search for lower electronic states, in our DFT code (671 atoms): 101 s on one H200.", "dielectric-dependent r²SCAN hybrid single point of the host alone in the perfect supercell, with a search for lower electronic states, in our DFT code (672 atoms): 99 s on one H200."]}